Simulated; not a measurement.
{"formula": "IrO2", "space_group": "P4_2/mnm", "property": "Mössbauer parameters", "of": {"nucleus": "193Ir"}, "method": {"name": "r²SCAN", "program": "dft", "known_error": "These runs use's own PAW data, which differ from the ground state's."}, "notes": ["Spin–orbit coupling is left out, which can move the gradients at and beside Ir. In our tests it moved some heavy elements' by next to nothing, and Bi's in Bi₂Se₃ by over half."], "values": {"sites": {"Ir": {"isomer_shift_mm_per_s": -0.92, "quadrupole_splitting_mm_per_s": -2.32, "Vzz_1e21_V_per_m2": -13.9, "asymmetry": 0.72, "Vzz_axis": "along c"}}}, "structure": {"cell": {"a": 4.487, "c": 3.162}, "sites": [["Ir", "2a", 0, 0, 0], ["O", "4f", 0.3086, 0.3086, 0]], "relaxed_in": "r²SCAN", "starting_structure": "a calculated one from the Open Quantum Materials Database"}, "ground_state": {"method": "r²SCAN", "program": "dft", "energy_above_hull_meV_per_atom": 0, "magnetic_order": "none"}, "notes_on_the_results": {"notes": ["The parameters are for atoms at rest. Velocities are for the γ ray of 73 keV. The splitting has the sign of eQVzz, for the ground level's tabulated quadrupole moment Q of +751 mb (Stone, IAEA, INDC(NDS)-0833, 2021).", "By Löwdin's projections in the DFT code, Ir's d orbitals hold 7.03 electrons, and dxy + dx²−y² − (dxz + dyz)/2 − dz² is +0.01, with z along the axis of Vzz. These counts move charge from anions to cations, so they compare only between sites with like neighbours, and to about 0.03 electron. A positive imbalance makes Vzz more positive, but uneven p orbitals, which aren't counted, often outweigh it.", "The isomer shift is against Ir metal, from the density at the nucleus by a straight line that is fitted to the measured shifts of 7 sites. So few sites make the known error itself unsure, and five of them are complex ions, which we calculated in salts of our own choice.", "The remaining notes are on the crystal's structure and ground state.", "The crystal's relaxation began in space group Pnnm with 6 atoms in the primitive cell, and ended within 0.03 Å of the higher symmetry of space group P4_2/mnm."]}, "run_times": {"this_property": ["r²SCAN single point with electric field gradients (6 atoms, 5,832 k-points): 25 s on 4 vCPUs (Intel Xeon).", "r²SCAN single point with electric field gradients on a coarser k-mesh as a check (6 atoms, 2,744 k-points): 12 s on 4 vCPUs (Intel Xeon).", "r²SCAN single point (6 atoms, 1,408 k-points): 9 s on 4 vCPUs (AMD EPYC).", "Together these used 3.1 vCPU-minutes."]}}